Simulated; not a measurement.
{"formula": "LiCaAlF6", "space_group": "P-31c", "property": "relaxed structure and ground state", "method": {"name": "AM05", "program": "VASP 6.6.1", "in_general": "The crystal is relaxed with density functional theory in VASP, a plane-wave PAW code, using AM05, a GGA functional, with spin. DFT starts from a learned potential's guess (PET-MAD or PET-OMat) where that lies near the starting structure, and from the starting structure too where the guess goes far. A few collinear magnetic orders are tried wherever a moment survives, and the relaxation keeps the starting symmetry unless such an order lowers it. All this is at 0 K, for perfectly ordered crystals, without zero-point energy, spin–orbit coupling, a Hubbard U or long-range dispersion forces. VASP gives the energies, forces and stresses, and our own optimiser moves the atoms and the cell, with the stress corrected for the finite cutoff."}, "structure": {"cell": {"a": 5.038, "c": 9.678}, "sites": [["Li", "2c", "1/3", "2/3", 0.25], ["Ca", "2b", 0, 0, 0], ["Al", "2d", "2/3", "1/3", 0.25], ["F", "12i", 0.0309, 0.375, 0.6432]], "relaxed_in": "AM05", "starting_structure": "a measured one from the Crystallography Open Database", "before_relaxation": {"space_group": "P-31c", "cell": {"a": 5.007, "c": 9.642}, "sites": [["Li", "2c", "1/3", "2/3", 0.25], ["Ca", "2b", 0, 0, 0], ["Al", "2d", "2/3", "1/3", 0.25], ["F", "12i", 0.0311, 0.3769, 0.6434]]}}, "values": {"volume_Å3_per_atom": 11.82, "density_g_per_cm3": 2.93, "band_gap_eV": 7.87, "least_direct_gap_eV": 7.91, "magnetic_order": "none"}, "measured": ["Measured at an unlisted temperature: a = 5.007 Å and c = 9.642 Å (Crystallography Reports 38, 446, 1993; COD 9012618). The relaxed volume is 1.6% larger. In the measured cell, the relaxed fractional coordinates put every atom within 0.01 Å of its measured place."], "notes_on_the_results": {"notes": ["Relaxed LiCaAlF₆: space group P-31c, 18 atoms in the primitive cell, 11.82 Å³ per atom, 2.93 g/cm³", "Neighbours: Li has 6 F at 2.02 Å [LiF₆ octahedron, angles 77 to 96°]. Ca has 6 F at 2.28 Å [CaF₆ octahedron]. Al has 6 F at 1.82 Å [AlF₆ octahedron]. F has 1 Al at 1.82 Å, 1 Li at 2.02 Å and 1 Ca at 2.28 Å. The shortest Li–Al distance is 2.91 Å, Li–Ca 3.78 Å and Ca–Al 3.78 Å.", "Elemental F couldn't be calculated in AM05, so there is no formation energy.", "Magnetism: no moments survive from a start with parallel spins.", "Band gap (AM05): 7.87 eV, indirect, from a point near k = (0.33, 0.04, 0) to Γ. The least direct gap is 7.91 eV, at Γ. Here k is in the reciprocal axes of the conventional cell."]}, "run_times": {"this_calculation": ["VASP, AM05 single point, 2 runs (18 atoms): 51 s (32 k-points, spin-polarised, light settings) and 58 s (108 k-points) on 32 vCPUs.", "The learned potential PET-OMat, finite-difference Hessian to precondition DFT's relaxation (18 atoms): 10 s on 4 vCPUs (AMD EPYC).", "VASP, AM05 relaxation (18 atoms, 32 k-points, 3 steps): 60 s on 32 vCPUs (Intel Xeon).", "VASP, AM05 single point with band energies (18 atoms, 48 k-points, bands at 67 k-points): 75 s on 32 vCPUs (Intel Xeon).", "Together these used 2.2 vCPU-hours."]}}